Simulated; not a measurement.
{"formula": "ZnAl2SeS3", "space_group": "P1", "property": "lattice thermal conductivity", "of": {"temperature_K": 300}, "method": {"name": "the phonons' Boltzmann equation with three-phonon, four-phonon and isotope scattering, and wave-like tunnelling between branches, on forces from r²SCAN", "program": "The DFT code, phono3py 4.13 and FourPhonon 1.3, with our own scripts for the force constants", "known_error": "In our test of r²SCAN near 300 K on 44 crystals that are bonded in three dimensions, it lay typically 13% above single crystals' measured values and 50% above polycrystals', and one in ten was off by a factor of 2."}, "notes": ["Se and S are ordered here on sites with like surroundings, over which a real sample may mix them at random. The conductivity is the ordered model's. Scattering by disorder is left out, so the disordered alloy's may be several times lower, above all where it mixes unlike masses.", "The conductivity is a mean over directions, for the perfect lattice as it is at 0 K, whether or not that survives to this temperature.", "The force constants were fitted to the forces in 296 randomly displaced supercells, with Born charges found by perturbation theory with r²SCAN.", "The strongest bonds set the cubic forces' share, which says little of a loosely held atom.", "The carriers' medians are weighted by the heat that each mode carries, and that of the free path needn't be the product of the other two. These medians follow whichever modes still carry the heat, so more scattering can raise them.", "Branches are counted from the lowest at each wavevector.", "The phonons' mesh has 1,859 wavevectors, and a listed mode's share of the heat is that of all its equivalent wavevectors together. The modes nearest Γ also stand for the longer waves that the mesh misses, so their shares, and those of the lowest frequencies, depend on the mesh.", "The grains' walls are taken to scatter every phonon. The values by axis within one grain include tunnelling.", "An element's sites are numbered in the order in which the structure lists them.", "Wavevectors q are in the reciprocal axes of the conventional cell.", "The remaining notes are on the crystal's structure and ground state.", "The gap in r²SCAN is typically 20 to 30% too narrow, by our tests."], "structure": {"cell": {"a": 5.372, "b": 5.39, "c": 6.426, "alpha": 113.88, "beta": 114.01, "gamma": 90.69}, "sites": [["Zn", "1a", 0, 0, 0], ["Al", "1a", 0.5086, 0.491, 0.0001], ["Al", "1a", 0.7641, 0.2562, 0.5094], ["Se", "1a", 0.3849, 0.8654, 0.2738], ["S", "1a", 0.1333, 0.1308, 0.7469], ["S", "1a", 0.6261, 0.6108, 0.747], ["S", "1a", 0.875, 0.3784, 0.2555]], "relaxed_in": "r²SCAN", "starting_structure": "a calculated one from the Open Quantum Materials Database"}, "values": {"conductivity_W_per_m_K": 12, "conductivity_by_axis_W_per_m_K": {"a": 11, "b": 11, "c": 12}, "principal_conductivities_W_per_m_K": [11, 11, 13], "isotopically_pure_conductivity_W_per_m_K": 12, "conductivity_in_100_nm_grains_W_per_m_K": 4.9, "conductivity_by_axis_within_one_100_nm_grain_W_per_m_K": {"a": 4.5, "b": 4.6, "c": 5.2}, "frequency_below_which_heat_is_carried_in_100_nm_grains_cm-1": {"50%": 63, "90%": 125}, "percent_of_heat_by_the_lowest_three_branches_in_100_nm_grains": 85, "lattice_thermal_diffusivity_mm2_per_s": 7.0, "isochoric_heat_capacity_MJ_per_m3_K": 1.66, "heat_carriers": {"median_free_path_nm": 150, "median_speed_km_per_s": 3.1, "median_lifetime_ps": 44, "percent_of_heat_capacity_that_carries_half_the_heat": 0.71}, "frequency_below_which_heat_is_carried_cm-1": {"50%": 47, "90%": 82}, "percent_of_heat_by_frequency_cm-1": {"0 to 20": 11, "20 to 40": 31, "40 to 60": 28, "60 to 80": 20, "80 to 100": 5, "100 to 120": 1, "over 120": 5}, "percent_of_heat_by_branch": {"1": 39, "2": 30, "3": 24, "4": 1, "5": 1, "6": 1, "7 to 21": 4}, "modes_that_carry_the_most_heat": [{"branch": 1, "at": "q = (1/13, 0, 0)", "equivalent_wavevectors": 2, "frequency_cm-1": 14, "speed_km_per_s": 3.4, "lifetime_ps": 410, "percent_of_heat": 2.1}, {"branch": 3, "at": "q = (0, 1/13, 0)", "equivalent_wavevectors": 2, "frequency_cm-1": 27, "speed_km_per_s": 5.1, "lifetime_ps": 170, "percent_of_heat": 2.0}, {"branch": 3, "at": "q = (1/13, 0, 0)", "equivalent_wavevectors": 2, "frequency_cm-1": 27, "speed_km_per_s": 5.1, "lifetime_ps": 170, "percent_of_heat": 2.0}, {"branch": 1, "at": "q = (0, 1/13, 0)", "equivalent_wavevectors": 2, "frequency_cm-1": 14, "speed_km_per_s": 3.6, "lifetime_ps": 340, "percent_of_heat": 1.9}, {"branch": 3, "at": "q = (0, 0, 1/11)", "equivalent_wavevectors": 2, "frequency_cm-1": 29, "speed_km_per_s": 4.8, "lifetime_ps": 150, "percent_of_heat": 1.5}, {"branch": 3, "at": "q = (1/13, 0, −1/11)", "equivalent_wavevectors": 2, "frequency_cm-1": 32, "speed_km_per_s": 5.4, "lifetime_ps": 96, "percent_of_heat": 1.3}, {"branch": 3, "at": "q = (0, 1/13, −1/11)", "equivalent_wavevectors": 2, "frequency_cm-1": 33, "speed_km_per_s": 5.4, "lifetime_ps": 92, "percent_of_heat": 1.3}, {"branch": 1, "at": "q = (0, 1/13, −1/11)", "equivalent_wavevectors": 2, "frequency_cm-1": 14, "speed_km_per_s": 2.6, "lifetime_ps": 380, "percent_of_heat": 1.2}], "heat_capacity_weighted_anharmonic_linewidth_percent_of_frequency": 0.89, "cubic_forces_at_classical_thermal_displacements_percent_of_harmonic": 17, "four_phonon_percent_of_heat_carrying_phonons_scattering": 6, "tunnelling_percent_of_conductivity": 0}, "ground_state": {"method": "r²SCAN", "program": "dft", "energy_above_hull_meV_per_atom": 8, "magnetic_order": "none"}, "notes_on_the_results": {"notes": ["The direction of the lowest principal value lies 42° from a.", "The conductivity would be 6% higher without four-phonon scattering, and 1% lower in the relaxation-time approximation.", "Our own correction for the longest sound waves, which phono3py's mesh samples poorly, gives 13% of the conductivity.", "By the fitted force constants, the lowest optical mode at Γ is 102 cm⁻¹, with 39% of its kinetic energy on Zn, 37% on Se and 18% on S; and the lowest mode of the waves that double the cell, at q = (0, 1/2, 1/2), is 63 cm⁻¹, with 33% of its kinetic energy on Se, 28% on Zn, 23% on S (12% on S2) and 16% on Al (10% on Al2). A mode can be low because its atoms are heavy, so these shares needn't show which atom is held most loosely.", "A separate calculation of its harmonic spectrum, by frozen waves, found no imaginary mode at its own wavevectors."]}, "run_times": {"this_property": ["Drawing of randomly displaced supercells: 2 s on 4 vCPUs (AMD EPYC).", "r²SCAN single point, 68 runs: from 6 s (35 atoms, 12 k-points) to 14 s (35 atoms, 24 k-points) on 16 vCPUs, summing to 11 min.", "r²SCAN single point, 232 runs: from 9 s (21 atoms, 12 k-points) to 25 s (35 atoms, 9 k-points) on 4 vCPUs (AMD EPYC), summing to 61 min.", "r²SCAN DFPT permittivity and Born charges with their ground state (7 atoms, 72 k-points, further k-points of its own for the field's response): 15 s on 16 vCPUs (AMD EPYC).", "phono3py and FourPhonon, phonon Boltzmann transport with three-phonon scattering and randomly sampled four-phonon processes, after a fit of force constants to given forces (7 atoms, 1,859 three-phonon q-points): 10 min on 16 vCPUs (Intel Xeon).", "Together these used 9.7 vCPU-hours."]}}